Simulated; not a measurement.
{"formula": "Hf2ON2", "space_group": "P1", "property": "point defect", "of": {"defect": "interstitial N"}, "method": {"name": "r²SCAN supercell at one k-point, searched from several starting structures in PBEsol, corrected for its size, and set against HSE06's band edges", "program": "VASP 6.6.1, with our DFT code for the band edges and the permittivity, and pydefect 0.10.1 for the correction"}, "notes": ["Charges from +3 to −3 were calculated, in a supercell of 80 atoms whose images lie 10.0 Å apart. There, at one mean-value k-point, away from Γ, VASP relaxed 32 defect structures with PBEsol, and then, with r²SCAN, the best at each charge that the defect held. A relaxation stops, often at its first step in the second functional, once it is predicted to gain under 4 meV more in the first or 8 meV in the second, and that gain is counted. One that runs out of steps may have up to 50 meV left. The size correction (after Kumagai and Oba) uses a static permittivity of 23 to 25 by axis.", "The remaining notes are on the crystal's structure and ground state.", "The gap in r²SCAN is typically 20 to 30% too narrow, by our tests."], "caution": "Some of these results are doubtful; see the notes after them.", "structure": {"cell": {"a": 8.689, "b": 8.705, "c": 8.704, "alpha": 109.6, "beta": 109.45, "gamma": 109.24}, "sites": [["Hf", "1a", 0, 0, 0], ["Hf", "1a", 0.0036, 0.509, 0.5024], ["Hf", "1a", 0.0485, 0.2622, 0.7332], ["Hf", "1a", 0.2193, 0.4714, 0.1884], ["Hf", "1a", 0.2426, 0.21, 0.4716], ["Hf", "1a", 0.2614, 0.7278, 0.9696], ["Hf", "1a", 0.2842, 0.9717, 0.7633], ["Hf", "1a", 0.4716, 0.1842, 0.2251], ["Hf", "1a", 0.4976, 0.427, 0.9391], ["Hf", "1a", 0.5028, 0.9376, 0.4332], ["Hf", "1a", 0.5329, 0.755, 0.7152], ["Hf", "1a", 0.7135, 0.4679, 0.6879], ["Hf", "1a", 0.7543, 0.712, 0.4826], ["Hf", "1a", 0.7638, 0.2411, 0.983], ["Hf", "1a", 0.7929, 0.9817, 0.2628], ["Hf", "1a", 0.966, 0.6921, 0.2267], ["O", "1a", 0.2181, 0.737, 0.2147], ["O", "1a", 0.2675, 0.2728, 0.2509], ["O", "1a", 0.4764, 0.4942, 0.7071], ["O", "1a", 0.5198, 0.995, 0.7045], ["O", "1a", 0.7063, 0.6915, 0.2039], ["O", "1a", 0.7351, 0.9845, 0.0087], ["O", "1a", 0.7841, 0.9939, 0.5165], ["O", "1a", 0.9798, 0.4867, 0.7519], ["N", "1a", 0.0088, 0.2545, 0.4631], ["N", "1a", 0.023, 0.7732, 0.5079], ["N", "1a", 0.0232, 0.9498, 0.2317], ["N", "1a", 0.2067, 0.9504, 0.9643], ["N", "1a", 0.2442, 0.1803, 0.7019], ["N", "1a", 0.2885, 0.71, 0.7361], ["N", "1a", 0.2988, 0.4987, 0.9874], ["N", "1a", 0.4777, 0.6789, 0.4401], ["N", "1a", 0.4879, 0.1847, 0.4888], ["N", "1a", 0.5248, 0.9567, 0.2013], ["N", "1a", 0.5279, 0.2348, 0.0209], ["N", "1a", 0.7202, 0.4496, 0.4306], ["N", "1a", 0.7634, 0.4649, 0.9413], ["N", "1a", 0.7921, 0.7531, 0.7483], ["N", "1a", 0.9758, 0.2032, 0.9232], ["N", "1a", 0.9959, 0.4529, 0.2464]], "relaxed_in": "r²SCAN", "starting_structure": "a calculated one from the Materials Project"}, "values": {"host_band_gap_eV": 3.17, "stable_charges": [3, 1, 0, -1, -3], "further_charges_may_be_stable": true, "transition_levels": [{"charges": "+3/+1", "above_valence_band_eV": 1.05, "below_conduction_band_eV": 2.12}, {"charges": "+1/0", "above_valence_band_eV": 1.53, "below_conduction_band_eV": 1.64}, {"charges": "0/-1", "above_valence_band_eV": 1.55, "below_conduction_band_eV": 1.62}, {"charges": "-1/-3", "above_valence_band_eV": 1.65, "below_conduction_band_eV": 1.51}], "growth_for_these_energies": {"favours_the_defect": "most", "chemical_potentials_from_elements_at_0_K_eV": {"N": -1.03}, "in_equilibrium_with": ["N₂ gas at 1000 K and 1 bar"]}, "opposite_growth": {"chemical_potentials_from_elements_at_0_K_eV": {"N": -1.5}, "in_equilibrium_with": ["solid Hf₃O₃N₂ from our own calculations", "solid Hf₇N₈ from OQMD"], "adds_to_formation_energy_eV": 0.47}, "unpaired_electrons": {"+3": 0, "+1": 0, "0": 1, "-1": 0, "-3": 0}, "capture_of_a_carrier": {"charge_before": 0, "captures": "electron", "zero_phonon_line_eV": 1.62, "relaxation_energy_eV": 1.03, "mean_phonon_energy_meV": null, "huang_rhys_factor": null, "classical_barrier_to_nonradiative_capture_eV": null, "emission_peak_if_radiative_eV": null, "emission_width_at_300_K_eV": null}}, "ground_state": {"method": "r²SCAN", "program": "our DFT code", "energy_above_hull_meV_per_atom": 0, "magnetic_order": "none"}, "notes_on_the_results": {"notes": ["Aligned by the mean electrostatic potential, HSE06's valence-band top lies 0.46 eV below r²SCAN's, and its conduction-band bottom 0.25 eV above r²SCAN's, whose gap is 2.45 eV with the supercell's settings. These values leave out spin–orbit coupling, which hardly changes the ground state's gap. Unless it is said below, a deep level stays put while those edges move, so its depth changes by that edge's shift.", "The level (+3/+1) takes more than one electron at once, but there the charge +2 lies 0.07 eV higher, so near that a negative U isn't shown. The level (−1/−3) takes more than one electron at once (negative U), and there the charge −2 lies 0.40 eV higher.", "At a charge of −3, it has 4 Hf at 2.03 to 2.12 Å and 1 O at 2.47 Å. At a charge of −1, it has 1 N at 1.42 Å. At a charge of 0, with one unpaired electron and 65% of the atoms' spin on two N, it has 1 N at 1.34 Å. At a charge of +1, it has 1 N at 1.26 Å, and one N atom has moved 0.7 Å away from it. At a charge of +3, it has 2 N at 1.30 to 1.33 Å.", "From its element at 0 K, whatever else that would form, it costs 1.03 eV less.", "At a charge of 0 the defect can capture an electron from the conduction-band bottom, which frees 1.62 eV. The atoms then rearrange, by 22.7 amu^½ Å in mass-weighted distance, and give 1.03 eV to phonons, so the emission peaks at 0.59 eV. Of that relaxation, 0.22 eV is the correction for the cell's size, mostly for the ions' polarisation beyond it. The motion and its forces are only those within the cell. An atom moves by 1.5 Å or more, so that distance is too long if a like site lies nearer. By the forces that set off that motion, the phonons' mean energy is 63 meV, and so the Huang–Rhys factor is 16. That makes the band 0.60 eV wide at half its height in the cold, and 0.65 eV at 300 K. The two states' parabolas cross 0.08 eV up, which is the classical barrier to capture without light. Any error in HSE06's gap passes into these energies. One pair of parabolas doesn't describe so long a move, so the phonons' energy, the Huang–Rhys factor and the barrier can't be trusted. By these energies so much of what the capture frees goes to phonons that it would hardly give light, so its peak and width are only for information. In our tests in GaN, this method's emission peaks were 0.15 to 0.9 eV too low.", "The search stops at a charge of +3, though the defect has more electrons to lose. So a level may be missing, and the formation energy too high where the Fermi level is low.", "N₂ and O₂ are taken as no richer than at 1000 K and 1 bar, and all else is at 0 K. With the Fermi level less than 0.27 eV below the conduction-band bottom its energy is below zero, so it would form until it had pushed the Fermi level back.", "The charge 0 is stable by only 0.01 eV, which is within this method's error, so it may not be stable at all. Each charge's spin was chosen at a k-point that splits degenerate levels, and in PBEsol unless another came close there, so a higher one may be the true one. Only its likeliest places were calculated, so a lower one may have been missed. Only the nearest neighbours are listed, so longer bonds may be left out. HSE06 often makes so wide a gap too narrow, by a few tenths of an eV or, in the widest, by over 2 eV, so levels may lie further from one edge or both than is given, and one just inside the true gap may be missed. The edges' error also passes into the formation energies of charged states, and of those with a shallow or localised carrier.", "Another form of this crystal is 2 meV per atom lower, so this one may be unstable to a distortion that this supercell can't hold."], "on_the_method": {"known_error": "This sort of defect wasn't checked systematically, but donors' levels deeper than 0.1 eV were 0.4 eV from measured ones on average, and anion vacancies' 0.6 eV; formation energies were 0.5 eV off for Schottky and Frenkel pairs, nearly all in halides, and a like calculation of neutral oxygen vacancies was 0.8 eV off."}}, "run_times": {"this_property": ["Our DFT code, r²SCAN single point (40 atoms, 3×3×3 k-mesh): 23 s on 16 vCPUs (AMD EPYC).", "Our DFT code, HSE06 single point with band energies (40 atoms, 3×3×3 k-mesh, bands at 1 k-point): 13 min on 32 vCPUs (Intel Xeon).", "Our DFT code, r²SCAN single point with band energies (40 atoms, 48 k-points, bands at 4 k-points): 51 s on 16 vCPUs (AMD EPYC).", "Our DFT code, r²SCAN DFPT Γ-point phonons, permittivity and Born charges with their ground state (40 atoms, 3×3×3 k-mesh, further k-points of its own for the field's response): 11 min on 16 vCPUs (AMD EPYC).", "pydefect, finite-size charge corrections, 44 runs: 2 to 5 s each on 4 vCPUs, summing to 1.8 min.", "Its runs, timed or not, include those on the perfect crystal, and any on an element, but not those behind its hull of competing phases."]}}